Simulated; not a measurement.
{"formula": "CeCrOS2", "space_group": "C2/m", "property": "a calculation that gave no result", "of": {"calculation": "magnetocrystalline anisotropy", "settings": {"functional": "r2SCAN", "self-consistent": false}}, "method": {"name": "magnetocrystalline anisotropy, for the crystal as relaxed in r²SCAN", "program": "dft"}, "notes": ["The remaining notes are on the crystal's structure and ground state.", "r²SCAN leaves the 4f electron of trivalent Ce at the Fermi level, which can make an insulator a metal. A partly filled 4f shell has several states in r²SCAN, and a calculation can end in one that is up to 0.1 eV per atom above the lowest.", "Without a U, r²SCAN can turn an insulating sulfide or selenide with moments into a metal, as r²SCAN did GaV₄S₈ in our tests, though most such metals had no gap in HSE06 either.", "r²SCAN can give a metal moments that are too large, or that the real one lacks, and can choose the wrong order."], "caution": "The crystal's structure or ground state is in some doubt; see the notes after the results.", "structure": {"cell": {"a": 11.467, "b": 3.722, "c": 7.96, "beta": 90.09}, "sites": [["Ce", "4i", 0.2326, 0, 0.7064], ["Cr", "2a", 0, 0, 0], ["Cr", "2d", 0, 0.5, 0.5], ["O", "4i", 0.333, 0, 0.4398], ["S", "4i", 0.0425, 0, 0.3022], ["S", "4i", 0.3644, 0, 0.0297]], "relaxed_in": "r²SCAN", "starting_structure": "a measured one from the Crystallography Open Database"}, "ground_state": {"method": "r²SCAN", "program": "dft", "energy_above_hull_meV_per_atom": 0, "magnetic_order": "ferromagnetic", "kind_of_order_is_decided_in_this_method": false}, "notes_on_the_results": {"notes": ["The anisotropy is not settled, since the spins' response to spin–orbit coupling comes out unstable. An unstable response may be the method's fault, or the calculated collinear order may be no minimum.", "The remaining notes are on the crystal's structure and ground state.", "The magnetic order is undecided, since the runs disagree on how the lowest states rank."]}, "run_times": {"this_calculation": ["r²SCAN single point with force-theorem magnetic anisotropy, stopped by an error, 3 runs (10 atoms, 240 k-points, spin-polarised): 86 s to 3.1 min each on 16 vCPUs (AMD EPYC), summing to 6.0 min."]}}